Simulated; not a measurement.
{"formula": "K3ReS4", "space_group": "Cmc2_1", "property": "relaxed structure and formation energy", "method": {"name": "r²SCAN+rVV10", "program": "dft"}, "notes": ["The values with spin–orbit coupling rest on a further run, with no atom moved and the spins started along c. All the others leave it out.", "The hull is built from a list of measured and predicted phases of these elements, in the same method. Most of those were relaxed by a learned potential and then loosely by DFT, which in a few left the potential's cell as it was.", "In our tests the cohesive energies of 22 transition metals missed by 0.4 eV per atom on average, and a compound carries its elements' errors in proportion.", "A label such as K1 counts that element's sites, in the structure's order.", "The formation energy is relative to bcc K, hcp Re and orthorhombic S₈.", "Our list of phases has no other structure of this formula, so none was compared.", "Without a U, the gap in r²SCAN+rVV10 of a compound with moments on an open d shell can be several times too narrow.", "With spin–orbit coupling a gap in r²SCAN+rVV10 is usually too narrow, so it needn't be nearer the real one than the gap without.", "The magnetic orders were compared without spin–orbit coupling, which is strong on Re, and can change which is lowest.", "r²SCAN+rVV10 can choose the wrong magnetic order, or give one to a crystal that really has none."], "values": {"formation_energy_eV_per_atom": -1.028, "energy_above_hull_meV_per_atom": 27, "cohesive_energy_eV_per_atom": 3.91, "band_gap_eV": 0.99, "gap_is_direct": false, "least_direct_gap_eV": 1.08, "density_g_per_cm3": 3.25, "volume_Å3_per_atom": 27.6, "magnetic_order": "antiferromagnetic", "kind_of_order_is_decided_in_this_method": true, "net_moment_μB_per_formula_unit": 0.0, "formation_energy_with_spin_orbit_eV_per_atom": -1.021, "band_gap_with_spin_orbit_eV": 0.88, "dimensions_of_bonding": 3, "is_polar": true, "nearest_neighbours_Å": {"Re–S": 2.22, "K–S": 3.1}, "neighbours": {"K1": "7 S (1 at 3.10, 4 at 3.21 and 2 at 3.66 Å)", "K2": "6 S at 3.15 to 3.36 Å", "Re": "4 S (2 at 2.22 and 2 at 2.23 Å) [ReS₄ tetrahedron]", "S1": "1 Re at 2.23 Å and 4 K (1 at 3.10, 2 at 3.15 and 1 at 3.21 Å)", "S2": "1 Re at 2.23 Å and 5 K (2 at 3.17, 1 at 3.21 and 2 at 3.24 Å)", "S3": "1 Re at 2.22 Å and 5 K at 3.16 to 3.66 Å"}, "shortest_distances_of_other_pairs_Å": {"K–K": 3.79, "K–Re": 3.83}, "lowest_mixture_of_other_formulas": [{"formula": "K2Re3S6", "space_group": "C2/c", "share_of_atoms": 0.458, "formation_energy_eV_per_atom": -0.939, "structure_is_from": "the Materials Project"}, {"formula": "K2S2", "space_group": "P-62m", "share_of_atoms": 0.375, "formation_energy_eV_per_atom": -1.119, "structure_is_from": "the Materials Project"}, {"formula": "K5S3", "space_group": "I4/m", "share_of_atoms": 0.167, "formation_energy_eV_per_atom": -1.234, "structure_is_by_analogy": true}], "energy_above_that_mixture_meV_per_atom": 27}, "structure": {"cell": {"a": 10.431, "b": 11.22, "c": 7.547}, "sites": [["K", "4a", 0, 0.1948, 0], ["K", "8b", 0.2186, 0.4647, 0.0074], ["Re", "4a", 0, 0.2562, 0.5005], ["S", "4a", 0, 0.0776, 0.3717], ["S", "4a", 0, 0.3994, 0.2963], ["S", "8b", 0.1731, 0.2747, 0.6694]], "relaxed_in": "r²SCAN+rVV10", "before_relaxation": {"source": "a calculated one from the Open Quantum Materials Database", "space_group": "Cmc2_1", "cell": {"a": 10.672, "b": 11.322, "c": 7.676}, "sites": [["K", "4a", 0, 0.1983, 0], ["K", "8b", 0.2208, 0.4678, 0.0086], ["Re", "4a", 0, 0.2549, 0.4996], ["S", "4a", 0, 0.0777, 0.3699], ["S", "4a", 0, 0.3994, 0.3004], ["S", "8b", 0.1698, 0.272, 0.6679]]}}, "notes_on_the_results": {"notes": ["DFT reaches this structure both by itself and after a learned potential has taken the relaxation's first steps. No distortion of lower symmetry was looked for, except any that an order of spins or orbitals brings, so the crystal may be unstable against one.", "The band gap is indirect, from the zone-boundary point k = (0, 1, 0.5) to the zone-boundary point k = (0.5, 0.5, 0). The least direct gap lies at the zone-boundary point k = (0, 0, 0.5). Here k is in the reciprocal axes of the conventional cell."], "on_the_method": {"known_error": "On compounds with a large volume per atom in our tests, it missed measured formation enthalpies by 0.06 eV per atom and volumes by 1.7% on average. Its competing phases and elements may have used any of our builds. Put on one zero, their energies agreed within 0.13 meV per atom in nine of ten, but about one magnetic run in fifty ended in another state."}}, "run_times": {"relaxation_and_ground_state": ["The learned potential PET-MAD, first guess at the structure, which DFT may not use (16 atoms): 17 s on 4 vCPUs (AMD EPYC).", "r²SCAN+rVV10 single point, 4 runs (16 atoms): from 12 s (32 k-points, light settings) to 33 s (3×3×3 k-mesh, spin-polarised) on 4 vCPUs (Intel Xeon), summing to 98 s.", "r²SCAN+rVV10 single point, 10 runs (spin-polarised): from 7 s to 57 s (both of those: 32 atoms, 16 k-points, light settings) on 16 vCPUs, summing to 4.4 min.", "r²SCAN+rVV10 relaxation, 3 runs (16 atoms, spin-polarised): from 19 s (3×3×3 k-mesh, 4 steps) to 22 s (48 k-points, 5 steps) on 16 vCPUs (Intel Xeon), summing to 62 s.", "r²SCAN+rVV10 single point with band energies, 3 runs (16 atoms, spin-polarised): from 19 s (3×3×3 k-mesh, bands at 9 k-points) to 59 s (96 k-points, bands at 44 k-points) on 16 vCPUs (Intel Xeon), summing to 1.9 min.", "r²SCAN+rVV10+SOC single point with band energies, 2 runs (16 atoms, 3×3×3 k-mesh): 28 s (bands at 9 k-points) and 40 s (with a search for the band edges over many further k-points) on 16 vCPUs (Intel Xeon).", "Together these used 2.4 vCPU-hours."]}}